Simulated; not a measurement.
{"formula": "Ca7Au3", "space_group": "P6_3mc", "property": "Bader charges", "method": {"name": "r²SCAN, with Bader's analysis of the density", "program": "our DFT code", "known_error": "In our tests on over 100 crystals, our DFT code's and VASP's mean charges of an element differed by 0.01 e in the median, and by about 0.3 e at most, in perchlorates, where our DFT code's match a calculation with all the electrons."}, "notes": ["Sites are numbered by element in the order of the structure's list, and are given only where an element's atoms differ by 0.05 e or more.", "A Bader charge is not an oxidation state: in a salt it's usually smaller, and in an alloy it also counts how the atoms share the space.", "Our own script averages the atoms' charges, and gives any maximum of the density on a bond between two like atoms of a non-metal or metalloid to those atoms.", "Electrons between the atoms, as in an electride, count as an atom's unless the density has a maximum there.", "The values leave out spin–orbit coupling."], "structure": {"cell": {"a": 10.407, "c": 6.651}, "sites": [["Ca", "2b", "1/3", "2/3", 0], ["Ca", "6c", 0.1261, 0.8739, 0.21], ["Ca", "6c", 0.4592, 0.5408, 0.5161], ["Au", "6c", 0.1882, 0.8118, 0.7847]], "relaxed_in": "r²SCAN", "starting_structure": "a calculated one from the Open Quantum Materials Database"}, "values": {"mean_charges_e": {"Ca": 1.1, "Au": -2.58}, "charges_of_unlike_sites_e": {"Ca1": 1.04, "Ca2": 1.24, "Ca3": 0.99}, "mean_basin_volumes_Å3": {"Ca": 21.2, "Au": 54.6}}, "ground_state": {"method": "r²SCAN", "program": "our DFT code", "energy_above_hull_meV_per_atom": 2, "magnetic_order": "none"}, "run_times": {"this_property": ["Our DFT code, r²SCAN single point with Bader charges (20 atoms, 200 k-points): 34 s on 16 vCPUs (Intel Xeon)."]}}